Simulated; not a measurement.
{"title": "Diffusion of Ca through Mo₃Si, by Mo vacancies", "series": ["Ca in silicides, on a metal's site", "Guests in Mo₃Si, on the Mo site"], "method": "Plane-wave PAW DFT in our DFT code, in a neutral periodic cell of the ideal crystal, of fixed size, at 0 K, with no zero-point energy or spin–orbit coupling. The learned potential PET-MAD-S 1.6 proposed starting structures, and gives none of the values. r²SCAN relaxed them with quicker settings: a 2×2×2 k-mesh, a smearing of 0.2 eV, coarser grids, larger cores for a host's late metals, and plane waves that fade out around 390 eV. r²SCAN's energies are single points at those structures, on a 5×5×5 mesh (interpolated from a coarser one) with that cutoff at 450 eV and a search for lower electronic and magnetic states, and are extrapolated from a smearing of 0.1 eV to none. PBEsol, RPBE and optB86b-vdW gave single points on the coarse mesh, with spin only where r²SCAN has moments and with those structures stretched to each one's own lattice, and take r²SCAN's correction for the mesh.", "search": "The potential found 11 forms and tried 66 paths between them. r²SCAN then made 9 relaxations, screened the saddles that could matter by single points, and made 6 climbing-image elastic bands, from bent starts. No saddle's vibrations were calculated. The search allows one vacancy, within 4.6 Å of the guest, and at most one host atom on a wrong site, so it leaves out clusters of vacancies. This is diffusion through the perfect lattice, while in a real film grain boundaries are often much faster.", "definitions": "The migration barrier is the highest saddle of the lowest path found on which the guest can travel without end, over the defect's lowest form. The pair has to travel as a whole, so the vacancy must also get round the guest, or leave it and come back. A binding energy is positive where the two attract. The activation energies are the highest saddle over the lone guest on its site, with and without the cost of making the vacancy, and hold at low temperature while few guests are paired. But where a vacancy costs less than the binding energy, most guests on these sites are paired in equilibrium, so the one with equilibrium vacancies counts from the pair, and equals the migration barrier. Clusters aren't allowed for. A guest that prefers another sort of site has to pay that difference too. A removed host atom goes to a reservoir at either of two limits. Each is where the host meets that pure element (body-centred cubic Mo; diamond-cubic Si) or, if that comes first, where the other element's vacancies cost nothing. Each method has its own limits, which are named as in r²SCAN. These are outer bounds, which ignore antisites, the host's other compounds and any that the guest would form. A relaxation volume is by how much the defect would swell a free crystal, and directions are on the conventional cell's three axes.", "known_errors": "Against measurements, the main method's activation energies with equilibrium vacancies, taken at a pure element's chemical potential or midway between the two and not at these records' narrower limits, were 51% off on average (2.25 eV, and at worst 101% too high, for Mo in MoSi₂) for 10 cases in TiC, ZrC, NbC, NiAl, MoSi₂, TiSi₂, CoSi₂ and TiN, and 9 were too high. That misses our mark for the values. The other functionals erred alike. The cell's size and the search's limits explain a part. The rest, which wasn't tested, is probably that real samples are off stoichiometry, and diffuse by clusters of defects or along boundaries. So diffusion in a real film may be many decades faster. The barrier wasn't checked apart from the other terms. In tests, a final mesh 1.6 times as dense moved 9 barriers by 0.01 eV on average (0.4% of their size, and 0.03 eV at most), and 21 vacancies' formation energies by 0.03 eV on average (1.4% of their size, and 0.13 eV at most). Cells of twice the size moved 14 barriers by 0.09 eV on average (3.0% of their size, and 0.39 eV at most), and 12 vacancies' formation energies by 0.07 eV on average (2.3% of their size, and 0.29 eV at most). VASP in our DFT code's place moved 7 barriers by 0.01 eV on average (0.3% of their size, and 0.02 eV at most), and 4 vacancies' formation energies by 0.01 eV on average (0.3% of their size, and 0.02 eV at most). The search can miss a lower path or form. Of 53 routes that a test searched again, twice as hard and with other potentials, 4 ended with a saddle or a resting form over 0.1 eV lower, and 2 with one that much higher, by up to 23% of the barrier. Binding energies are less sure in proportion. The denser mesh moved 7 of them by 0.03 eV on average (9% of their size, and 0.06 eV at most), and the larger cells moved 10 by 0.04 eV (10%, and 0.14 eV at most).", "host": {"name": "Mo₃Si", "structure": "Cr₃Si type (A15)", "space_group": "Pm-3n (223)", "r²SCAN lattice constants, Å": [4.884, 4.884, 4.884], "r²SCAN bulk modulus, GPa": 264, "supercell": "128 sites, at least 13.81 Å from their images", "formation energy, eV per atom": {"r²SCAN": -0.33, "PBEsol": -0.37, "RPBE": -0.31, "optB86b-vdW": -0.31}, "r²SCAN mean Bader charges, e": {"Mo": 0.21, "Si": -0.62}, "r²SCAN chemical potentials, in eV from the pure elements'": {"Mo-rich": {"Mo": 0.0, "Si": -1.32}, "Si-rich": {"Mo": -0.44, "Si": 0.0}}}, "values": {"migration barrier, eV": {"r²SCAN": 4.27, "PBEsol": 4.18, "RPBE": 4.02, "optB86b-vdW": 4.01}, "vacancy's formation energy, eV": {"against pure Mo": {"r²SCAN": 2.22, "PBEsol": 2.33, "RPBE": 2.03, "optB86b-vdW": 2.16}, "Mo-rich": {"r²SCAN": 2.22, "PBEsol": 2.33, "RPBE": 2.03, "optB86b-vdW": 2.16}, "Si-rich": {"r²SCAN": 1.78, "PBEsol": 1.83, "RPBE": 1.62, "optB86b-vdW": 1.75}}, "activation energy with equilibrium vacancies, eV": {"Mo-rich": {"r²SCAN": 4.86, "PBEsol": 4.98, "RPBE": 4.4, "optB86b-vdW": 4.67}, "Si-rich": {"r²SCAN": 4.42, "PBEsol": 4.49, "RPBE": 4.02, "optB86b-vdW": 4.26}}, "binding energy of the lowest pair, eV": {"r²SCAN": 1.62, "PBEsol": 1.52, "RPBE": 1.65, "optB86b-vdW": 1.5}, "activation energy at a fixed concentration of vacancies, eV": {"r²SCAN": 2.65, "PBEsol": 2.66, "RPBE": 2.37, "optB86b-vdW": 2.51}, "r²SCAN binding energy of a pair 4.57 Å apart, partly with the quicker settings, eV": -0.02, "the path's highest hop that moves the guest": {"in which": "an atom of Mo moves 3.25 Å and the guest moves 1.17 Å", "its top over the lowest pair, eV": {"r²SCAN": 4.27, "PBEsol": 4.18, "RPBE": 4.02, "optB86b-vdW": 4.01}}, "directions": "That barrier is for travel along [0 1 0] or any equivalent. A vacancy that goes further than 4.6 Å from the guest wasn't tried, and might open more directions at that barrier.", "migration barrier in all three dimensions (an upper bound), eV": {"r²SCAN": 4.47, "PBEsol": 4.34, "RPBE": 4.21, "optB86b-vdW": 4.16}, "agreement": "r²SCAN, PBEsol, RPBE and optB86b-vdW put the migration barrier from 4.01 to 4.27 eV, a spread of 6% of r²SCAN's value."}, "rates": {"about": "Each is log₁₀ of a rate in s⁻¹, as ν exp(−E/kT) with that functional's energy. ν is 4.4 THz, the frequency in a sine-shaped well of the limiting hop's r²SCAN height, length and mass. That leaves out the entropy and the number of equivalent hops, which can add two or more decades, and an error of 0.1 eV is 0.75 decades at 400 °C.", "one pair's passages over the highest saddle": {"100 °C": {"r²SCAN": -45.0, "PBEsol": -43.8, "RPBE": -41.6, "optB86b-vdW": -41.5}, "400 °C": {"r²SCAN": -19.3, "PBEsol": -18.6, "RPBE": -17.4, "optB86b-vdW": -17.4}, "800 °C": {"r²SCAN": -7.4, "PBEsol": -7.0, "RPBE": -6.2, "optB86b-vdW": -6.2}}}, "the lowest form, in r²SCAN": {"form": "The guest lies off the sites, 1.22 Å from the nearest. Empty sites: Mo (1.2 Å from the guest), Mo (1.2 Å from the guest).", "guest's nearest atoms' distances, Å": {"Si": [2.68, 2.68, 3.36, 3.36, 3.37, 3.37], "Mo": [2.92, 2.92, 2.92, 2.92, 3.48]}, "guest's Bader charge, e": 1.22, "guest's Bader volume, Å³": 12.0, "guest's moment, μB": 0.0, "relaxation volume, Å³": 1.9, "atoms around the guest (x y z from it, Å)": "Si -0.01 0.00 -2.68; Si -0.01 0.00 2.68; Mo -0.01 -2.64 -1.25; Mo -0.01 -2.64 1.25; Mo -0.01 2.64 1.25; Mo -0.01 2.64 -1.25; Si 2.36 -2.40 0.00; Si 2.36 2.40 0.00; Si -2.37 -2.40 0.00; Si -2.37 2.40 0.00; Mo 3.48 0.00 0.00; Mo -3.49 0.00 0.00"}, "the highest saddle, in r²SCAN": {"on a hop in which": "an atom of Mo moves 3.25 Å and the guest moves 1.17 Å", "guest's nearest atoms' distances, Å": {"Mo": [2.51, 2.64, 2.97, 2.99, 3.06, 3.07, 3.09, 3.13, 3.16], "Si": [2.77, 2.82, 2.84, 2.91]}, "guest's Bader charge, e": 1.06, "guest's Bader volume, Å³": 10.9, "guest's moment, μB": 0.0, "relaxation volume, Å³": 5.7, "atoms around the guest (x y z from it, Å)": "Mo 2.04 1.18 0.85; Mo -2.63 0.06 0.03; Si 1.01 0.02 -2.58; Si -1.45 -2.43 0.02; Si 0.93 -0.09 2.68; Si -1.43 2.53 0.02; Mo 1.01 -2.51 1.23; Mo 1.00 -2.54 -1.23; Mo 1.04 2.67 -1.07; Mo -1.43 -1.19 -2.45; Mo -1.43 1.28 -2.43; Mo -1.47 -1.20 2.49; Mo -1.47 1.27 2.49"}, "path": {"about": "Energies here are r²SCAN's with the quicker settings, over form A, which is the lowest with the final ones. These hops can be repeated without end, and each round advances the guest by 2.44 Å along [0 1 0] on average.", "forms": {"A": {"energy, eV": 0.0, "form": "The guest lies off the sites, 1.22 Å from the nearest. Empty sites: Mo (1.2 Å from the guest), Mo (1.2 Å from the guest)."}, "B": {"energy, eV": 1.6, "form": "The guest is on a site of Mo, 0.17 Å from its centre. Empty site: Mo (2.8 Å from the guest)."}}, "hops": [{"from": "A", "to": "B", "in which": "an atom of Mo moves 3.25 Å and the guest moves 1.17 Å", "top, eV": 4.24}, {"from": "B", "to": "B", "in which": "the guest moves 2.66 Å", "top, eV": 2.94}, {"from": "B", "to": "A", "in which": "an atom of Mo moves 3.25 Å and the guest moves 1.17 Å", "top, eV": 4.24}]}, "run_times": ["r²SCAN relaxation of the perfect supercell, in our DFT code (128 atoms): 153 s on 16 vCPUs (Intel Xeon).", "r²SCAN single points at the full cutoff, on the fine mesh with a search for lower electronic states, and on the coarse mesh, in our DFT code, 6 runs (127 to 128 atoms): 41 to 44 s each on one H100.", "single points in PBEsol, RPBE, optB86b-vdW, in our DFT code, 4 runs (127 to 128 atoms): 12 to 22 s each on one H100.", "relaxations of a reference crystal or molecule in each functional, in our DFT code, 8 runs (1 to 8 atoms): 5 to 21 s each on 8 vCPUs (AMD EPYC, Intel Xeon 6975P-C).", "a search for forms and paths with the learned potential PET-MAD-S 1.6, which only proposes structures (127 atoms): 1,767 s on 8 vCPUs (AMD EPYC).", "a stretch of the search for the lowest path, which is many r²SCAN relaxations and elastic bands, in our DFT code (127 atoms): 211 s on one H100.", "a search for single sites' forms with the learned potential PET-MAD-S 1.6, which only proposes structures, 2 runs (127 to 128 atoms): 87 to 691 s each on 4 vCPUs (AMD EPYC).", "r²SCAN relaxations of one site, in our DFT code, 2 runs (127 to 128 atoms): 131 to 181 s each on 8 vCPUs (AMD EPYC, AMD EPYC 9755)."]}